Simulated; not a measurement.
{"formula": "LiMgPO4", "space_group": "Pnma", "property": "orbital make-up of the electronic states", "method": {"name": "r²SCAN, with Löwdin's projections of the states", "program": "our DFT code", "known_error": "In our tests on 61 crystals, our DFT code and VASP agreed within 0.05 eV on a centre and 1 point on a share nine times in ten, but another choice of orbitals often changes a share by 10 to 60% of itself, and typically moves a centre by 0.1 eV, or by 0.3 for an early metal's d and 0.7 for a metal's p."}, "notes": ["Our DFT code projects the states on free atoms' orbitals, made orthogonal by Löwdin's method, and our own script averages over energy, so counts and shares are approximate.", "A shell's centre is the mean energy of the middle 80% of its filled states, over all its element's atoms, and its marks are the means around their 10% and 90% points. Its count includes its share of the bonds, so a formally empty shell has one too.", "What a shell has below the lowest energy that is counted, as in the 2s bands of N, O and F, is left out, so its count can be short.", "Energies are from the valence-band top, and states are counted down to −12 eV. A shell may have gaps between its marks, so its centre is a mean and needn't be a level. Weight in a distant band can pull a mark far out, and the centre too.", "The shares of the highest filled and the lowest empty state are means over any states that are degenerate with them. Those within 0.3 eV can differ, since a flatter band nearby can outweigh that state.", "The remaining notes are on the crystal's structure and ground state.", "The gap in r²SCAN is typically 20 to 30% too narrow, by our tests."], "caution": "Some of these results are doubtful; see the notes after them.", "structure": {"cell": {"a": 10.118, "b": 5.891, "c": 4.679}, "sites": [["Li", "4a", 0, 0, 0], ["Mg", "4c", 0.2226, 0.25, 0.4821], ["P", "4c", 0.4057, 0.25, 0.9165], ["O", "4c", 0.0478, 0.25, 0.7012], ["O", "4c", 0.3996, 0.25, 0.242], ["O", "8d", 0.1658, 0.5432, 0.2791]], "relaxed_in": "r²SCAN", "starting_structure": "a measured one from the Crystallography Open Database"}, "values": {"filled_shells": {"P 3p": {"electrons_per_atom": 1.0, "centre_eV": -4.95, "lower_mark_eV": -5.7, "upper_mark_eV": -3.1}, "O 2p": {"electrons_per_atom": 5.2, "centre_eV": -2.63, "lower_mark_eV": -5.8, "upper_mark_eV": -0.6}}, "shares_within_0.3_eV_of_the_valence_band_top_percent": {"O 2p": 99, "the rest": 1}, "shares_within_0.3_eV_of_the_conduction_band_bottom_percent": {"O 2p": 4, "P 3p": 1, "the rest": 95}, "shares_of_the_highest_filled_state_percent": {"O 2p": 99, "the rest": 1}, "shares_of_the_lowest_empty_state_percent": {"O 2p": 2, "P 3p": 1, "the rest": 97}}, "ground_state": {"method": "r²SCAN", "program": "our DFT code", "energy_above_hull_meV_per_atom": 0, "magnetic_order": "none"}, "notes_on_the_results": {"notes": ["The rest of the states lies in shells that aren't named, such as most elements' outer s, or in no orbital, as between the atoms. At the conduction-band bottom it is so large that the named shells are a poor description. Most metals' empty p shells aren't projected on, so their neighbours' counts and shares take in part of that weight."]}, "run_times": {"this_property": ["Our DFT code, r²SCAN single point with density of states (28 atoms, 90 k-points, 720-point k-mesh for the density of states): 27 s on 16 vCPUs (AMD EPYC)."]}}